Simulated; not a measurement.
{"formula": "La2NiAu3Ge4", "space_group": "P-4m2", "property": "Bader charges", "method": {"name": "r²SCAN, with Bader's analysis of the density", "program": "our DFT code", "known_error": "In our tests on over 100 crystals, our DFT code's and VASP's mean charges of an element differed by 0.01 e in the median, and by about 0.3 e at most, in perchlorates, where our DFT code's match a calculation with all the electrons."}, "notes": ["Sites are numbered by element in the order of the structure's list, and are given only where an element's atoms differ by 0.05 e or more.", "A Bader charge is not an oxidation state: in a salt it's usually smaller, and in an alloy it also counts how the atoms share the space.", "Our own script averages the atoms' charges, and gives any maximum of the density on a bond between two like atoms of a non-metal or metalloid to those atoms.", "Electrons between the atoms, as in an electride, count as an atom's unless the density has a maximum there.", "The values leave out spin–orbit coupling."], "structure": {"cell": {"a": 4.38, "c": 10.525}, "sites": [["La", "2g", 0, 0.5, 0.2385], ["Ni", "1a", 0, 0, 0], ["Au", "1b", 0.5, 0.5, 0], ["Au", "2g", 0, 0.5, 0.6375], ["Ge", "1c", 0.5, 0.5, 0.5], ["Ge", "1d", 0, 0, 0.5], ["Ge", "2g", 0, 0.5, 0.8789]], "relaxed_in": "r²SCAN", "starting_structure": "a calculated one from the Alexandria database"}, "values": {"mean_charges_e": {"La": 1.63, "Ni": -0.25, "Au": -1.0, "Ge": -0.01}, "charges_of_unlike_sites_e": {"Au1": -0.91, "Au2": -1.04, "Ge1": 0.11, "Ge2": 0.11, "Ge3": -0.13}, "mean_basin_volumes_Å3": {"La": 22.0, "Ni": 15.5, "Au": 23.6, "Ge": 17.9}}, "ground_state": {"method": "r²SCAN", "program": "our DFT code", "energy_above_hull_meV_per_atom": 63, "magnetic_order": "none"}, "run_times": {"this_property": ["Our DFT code, r²SCAN single point with Bader charges (10 atoms, 432 k-points): 42 s on 4 vCPUs (AMD EPYC)."]}}